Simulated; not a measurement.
{"material": "amorphous Ta₀.₇Zn₀.₃O₁.₄₉N₀.₃₇ on GaN", "family": "amorphous insulators on GaN and silicon carbide", "design": {"channel": "GaN", "host": "Ta", "guest": "Zn", "share": 0.3, "nitrogen": 0.2}, "what": "one cell of amorphous Ta₀.₇Zn₀.₃O₁.₄₉N₀.₃₇", "formula": "Ta26Zn11N14O55", "method": "Quenched from the melt with the learned potential PET-MAD, which also gave the vibrations, and relaxed with its cell in r²SCAN (our DFT code). The gap with vibrations is from one snapshot, so its difference from the gap at rest is noisy. A gap is at Γ. It passes over one filled level for every 20 anions, and up to as many empty ones that are spread over fewer than ten atoms. The optical permittivity is from r²SCAN in VASP.", "check_against_measurements": {"summary": "Barriers for holes were compared with 18 photoemission values from three groups, mostly of simple oxides on GaN. A change of insulator within one group's values was 0.63 eV off, against 1.03 eV for predicting no change, but among the metal oxides alone it was hardly better than predicting no change. Barriers for electrons failed the same check (1.6 eV off, no better than no change), and oxynitrides, the interface's own dipole and the other properties are unchecked.", "properties": {"barrier for holes": {"bar": "missed, with an error in a change of 0.63 eV, where 0.5 was allowed and predicting no change gives 1.03", "least_change_taken_as_resolved": "0.65 eV"}}, "failed": {"barrier for electrons": "an error in a change of 1.63 eV, against a bar of 0.50 and 1.60 for predicting no change"}}, "known_limit": "Against 12 measured cases on GaN and SiC, ten of this method's conduction edges were within about 0.8 eV, as often high as low. MgO's was about 3 eV too low, and that of an oxide of Al and Ti 1.5 eV too high. So a change in the barrier for electrons between insulators was no better than predicting none.", "caveats": ["By our own rule, a cell is partly crystallised if its cations' strongest Bragg peak is over half a perfect crystal's. Glassy ones have 0.15 to 0.4 of it, and some lie between.", "The hybrid's gaps of these glasses can miss those of real films by about 2 eV either way. Silica's is 9.9 eV against a measured 8.9 (Afanas'ev and Stesmans, 2000), and MgO's barriers on GaN are 2.3 eV for holes and 0.1 for electrons, against a measured 1.2 and 2.8 (Supardan and colleagues, 2019)."], "quench_ps": 13.8, "partly_crystallised": false, "density_g_cm3": 7.118, "optical_permittivity_zz": 4.544, "gap_ev": {"r2scan": 2.946, "hse06": 3.901, "dielectric_dependent_pbe0": 4.407, "dielectric_dependent_pbe0_with_vibrations": 4.46}, "cations": {"Ta": {"anions_around": 5.423, "median_bond_angstrom": 1.97}, "Zn": {"anions_around": 4.182, "median_bond_angstrom": 2.027}}, "largest_force_left_ev_angstrom": 0.028, "structure_from_learned_potential": {"lattice_angstrom": [[11.53, 0.0, 0.0], [0.0, 11.53, 0.0], [0.0, 0.0, 11.53]], "sites_fractional": [["O", 0.0876, 0.5687, 0.1478], ["Ta", 0.6153, 0.9092, 0.1738], ["Ta", 0.5969, 0.7366, 0.4493], ["Zn", 0.5414, 0.0994, 0.9432], ["Ta", 0.0226, 0.2458, 0.9639], ["Ta", 0.5891, 0.4686, 0.8993], ["O", 0.7523, 0.0067, 0.1841], ["O", 0.188, 0.9267, 0.816], ["O", 0.5312, 0.3642, 0.58], ["N", 0.9439, 0.5742, 0.8301], ["O", 0.7595, 0.7333, 0.4295], ["O", 0.6654, 0.9736, 0.9889], ["O", 0.5081, 0.8466, 0.0626], ["Zn", 0.9272, 0.4416, 0.7401], ["O", 0.291, 0.6575, 0.2138], ["Zn", 0.9565, 0.1934, 0.2618], ["Ta", 0.0282, 0.9311, 0.8959], ["Zn", 0.8843, 0.9789, 0.6139], ["Ta", 0.3797, 0.1056, 0.2786], ["Ta", 0.1321, 0.2979, 0.6564], ["O", 0.3933, 0.9734, 0.6959], ["O", 0.0385, 0.0815, 0.358], ["O", 0.6653, 0.5356, 0.7665], ["N", 0.7835, 0.3539, 0.6847], ["N", 0.0048, 0.4123, 0.5868], ["Ta", 0.3579, 0.5601, 0.3196], ["Ta", 0.4347, 0.2292, 0.5689], ["N", 0.5425, 0.8329, 0.794], ["O", 0.8273, 0.206, 0.8993], ["Zn", 0.1329, 0.5329, 0.5526], ["N", 0.7695, 0.4495, 0.4845], ["O", 0.2783, 0.724, 0.7056], ["O", 0.6053, 0.6129, 0.5625], ["O", 0.4276, 0.432, 0.2547], ["O", 0.4365, 0.5522, 0.8197], ["Ta", 0.7352, 0.2106, 0.7697], ["N", 0.3759, 0.2165, 0.1576], ["Ta", 0.1542, 0.82, 0.664], ["Ta", 0.5741, 0.961, 0.6676], ["O", 0.0364, 0.308, 0.8058], ["O", 0.1769, 0.5626, 0.9212], ["O", 0.0701, 0.6941, 0.5832], ["N", 0.9894, 0.867, 0.7366], ["Zn", 0.8914, 0.7966, 0.0759], ["Ta", 0.8939, 0.7285, 0.7864], ["O", 0.0774, 0.0921, 0.9338], ["O", 0.0811, 0.3031, 0.297], ["O", 0.8735, 0.9918, 0.8853], ["O", 0.5926, 0.8116, 0.2988], ["Ta", 0.6156, 0.8097, 0.9366], ["O", 0.2502, 0.0219, 0.3174], ["O", 0.0275, 0.2029, 0.5524], ["O", 0.5962, 0.2081, 0.0554], ["O", 0.2591, 0.2567, 0.5374], ["O", 0.8791, 0.623, 0.0854], ["O", 0.422, 0.1972, 0.4012], ["O", 0.8758, 0.4172, 0.2202], ["Ta", 0.1262, 0.65, 0.2841], ["O", 0.8412, 0.2582, 0.3876], ["Ta", 0.6602, 0.466, 0.6125], ["Ta", 0.719, 0.5985, 0.1031], ["O", 0.8287, 0.1457, 0.6422], ["O", 0.6171, 0.0904, 0.7868], ["O", 0.5376, 0.8552, 0.5373], ["Ta", 0.8845, 0.2988, 0.5467], ["N", 0.7103, 0.4548, 0.0172], ["O", 0.5404, 0.104, 0.572], ["O", 0.6308, 0.3183, 0.2633], ["O", 0.6109, 0.3211, 0.8304], ["O", 0.1467, 0.2791, 0.0549], ["O", 0.7233, 0.7799, 0.1076], ["Ta", 0.9141, 0.7304, 0.49], ["Zn", 0.1465, 0.2163, 0.4142], ["Ta", 0.2839, 0.4817, 0.8242], ["Zn", 0.8212, 0.3436, 0.0662], ["O", 0.9527, 0.9517, 0.079], ["N", 0.2082, 0.5531, 0.397], ["O", 0.5094, 0.0191, 0.2363], ["O", 0.174, 0.1503, 0.7269], ["N", 0.9519, 0.8883, 0.479], ["N", 0.0139, 0.765, 0.9503], ["O", 0.3897, 0.1986, 0.7181], ["O", 0.1214, 0.8147, 0.2962], ["O", 0.9781, 0.4171, 0.0064], ["Ta", 0.2983, 0.062, 0.7845], ["Ta", 0.0231, 0.5898, 0.9756], ["Ta", 0.7567, 0.4021, 0.3244], ["Zn", 0.4299, 0.7175, 0.7602], ["N", 0.1874, 0.925, 0.5459], ["O", 0.9788, 0.6424, 0.3656], ["O", 0.8423, 0.6881, 0.6375], ["O", 0.2974, 0.3394, 0.8845], ["N", 0.9053, 0.1949, 0.0971], ["O", 0.7273, 0.9306, 0.6481], ["Ta", 0.5106, 0.3165, 0.1421], ["Ta", 0.1029, 0.9419, 0.4034], ["N", 0.2194, 0.4481, 0.6778], ["O", 0.4746, 0.418, 0.0189], ["Ta", 0.828, 0.0533, 0.041], ["O", 0.3704, 0.0919, 0.9295], ["Zn", 0.2999, 0.2302, 0.0099], ["Zn", 0.0571, 0.4029, 0.1761], ["O", 0.7695, 0.7704, 0.8779], ["O", 0.4635, 0.649, 0.4002], ["O", 0.6838, 0.5517, 0.2534], ["O", 0.598, 0.6422, 0.9825]]}, "structure_after_r2scan": {"lattice_angstrom": [[11.454, -0.021, 0.202], [-0.021, 11.311, 0.083], [0.202, 0.083, 11.708]], "sites_fractional": [["O", 0.0898, 0.5766, 0.1448], ["Ta", 0.6041, 0.9079, 0.1757], ["Ta", 0.5955, 0.7352, 0.4545], ["Zn", 0.5379, 0.0989, 0.9396], ["Ta", 0.031, 0.247, 0.9656], ["Ta", 0.5829, 0.4703, 0.8998], ["O", 0.7413, 0.0077, 0.1771], ["O", 0.184, 0.9199, 0.8147], ["O", 0.5338, 0.3686, 0.59], ["N", 0.9452, 0.5715, 0.8294], ["O", 0.7596, 0.7335, 0.4363], ["O", 0.6607, 0.9701, 0.9837], ["O", 0.4992, 0.8454, 0.0679], ["Zn", 0.9296, 0.4377, 0.7395], ["O", 0.3003, 0.6718, 0.2131], ["Zn", 0.9582, 0.1895, 0.2569], ["Ta", 0.0238, 0.9344, 0.8926], ["Zn", 0.8894, 0.9759, 0.6222], ["Ta", 0.3858, 0.1252, 0.291], ["Ta", 0.1345, 0.2919, 0.653], ["O", 0.3915, 0.9714, 0.7095], ["O", 0.0221, 0.0675, 0.349], ["O", 0.6737, 0.5347, 0.7742], ["N", 0.7851, 0.3543, 0.6848], ["N", 0.0068, 0.4092, 0.585], ["Ta", 0.3684, 0.5647, 0.3087], ["Ta", 0.4347, 0.2342, 0.5698], ["N", 0.5437, 0.8311, 0.7962], ["O", 0.8226, 0.215, 0.9072], ["Zn", 0.1394, 0.5291, 0.5421], ["N", 0.7682, 0.4504, 0.4857], ["O", 0.2772, 0.7092, 0.7091], ["O", 0.6004, 0.6197, 0.5782], ["O", 0.4481, 0.4511, 0.2266], ["O", 0.441, 0.5469, 0.8149], ["Ta", 0.738, 0.2113, 0.7755], ["N", 0.3871, 0.2243, 0.1611], ["Ta", 0.1551, 0.8138, 0.6654], ["Ta", 0.5728, 0.9603, 0.6678], ["O", 0.0366, 0.305, 0.8053], ["O", 0.177, 0.5679, 0.9146], ["O", 0.0706, 0.6877, 0.5853], ["N", 0.9866, 0.8671, 0.7351], ["Zn", 0.8797, 0.7934, 0.0688], ["Ta", 0.89, 0.7256, 0.785], ["O", 0.0898, 0.0913, 0.9375], ["O", 0.082, 0.3008, 0.2956], ["O", 0.8733, 0.0061, 0.8791], ["O", 0.5917, 0.809, 0.3028], ["Ta", 0.6085, 0.8078, 0.9391], ["O", 0.2443, 0.0627, 0.3479], ["O", 0.0345, 0.1975, 0.5463], ["O", 0.6099, 0.1937, 0.0545], ["O", 0.2637, 0.2535, 0.5345], ["O", 0.8691, 0.6135, 0.0788], ["O", 0.444, 0.2218, 0.4002], ["O", 0.8783, 0.4175, 0.2201], ["Ta", 0.1331, 0.6525, 0.2797], ["O", 0.8432, 0.2563, 0.3908], ["Ta", 0.6636, 0.4694, 0.6175], ["Ta", 0.7103, 0.5939, 0.1117], ["O", 0.8362, 0.1464, 0.6467], ["O", 0.6169, 0.0893, 0.7825], ["O", 0.5313, 0.8547, 0.5408], ["Ta", 0.8867, 0.2956, 0.5468], ["N", 0.6827, 0.4408, 0.0391], ["O", 0.5336, 0.1017, 0.5713], ["O", 0.6384, 0.3137, 0.2592], ["O", 0.6139, 0.3189, 0.8345], ["O", 0.1507, 0.2877, 0.0556], ["O", 0.7122, 0.7757, 0.1082], ["Ta", 0.9145, 0.7233, 0.4931], ["Zn", 0.1494, 0.2103, 0.4085], ["Ta", 0.2812, 0.4883, 0.81], ["Zn", 0.82, 0.3464, 0.0659], ["O", 0.9417, 0.9516, 0.0678], ["N", 0.2137, 0.5458, 0.3833], ["O", 0.4972, 0.0142, 0.2472], ["O", 0.1674, 0.1403, 0.7224], ["N", 0.9543, 0.8822, 0.4854], ["N", 0.0049, 0.7651, 0.9445], ["O", 0.3825, 0.2002, 0.7174], ["O", 0.1346, 0.8216, 0.3011], ["O", 0.977, 0.4185, 0.0058], ["Ta", 0.2938, 0.0644, 0.7929], ["Ta", 0.0222, 0.589, 0.9709], ["Ta", 0.7595, 0.3974, 0.3274], ["Zn", 0.4327, 0.7189, 0.7503], ["N", 0.1901, 0.9189, 0.5479], ["O", 0.9863, 0.6417, 0.3667], ["O", 0.8401, 0.6807, 0.6404], ["O", 0.2824, 0.3434, 0.8721], ["N", 0.9087, 0.1951, 0.096], ["O", 0.7262, 0.93, 0.6417], ["Ta", 0.5308, 0.3182, 0.1306], ["Ta", 0.1028, 0.9424, 0.4081], ["N", 0.2213, 0.4463, 0.6676], ["O", 0.4614, 0.3946, 1.0], ["Ta", 0.819, 0.0612, 0.0363], ["O", 0.3681, 0.1012, 0.9313], ["Zn", 0.314, 0.2534, 0.0131], ["Zn", 0.0605, 0.4066, 0.1779], ["O", 0.7655, 0.7686, 0.8806], ["O", 0.4649, 0.6401, 0.4077], ["O", 0.6869, 0.5539, 0.2649], ["O", 0.5913, 0.6365, 0.9867]]}, "run_times": ["r²SCAN and HSE06 on the channel's crystal in our DFT code (4 atoms): 11 s on 16 vCPUs (Intel Xeon).", "melt, quench and vibrations of the glass with PET-MAD, 6 runs (106 atoms): 2,419 to 3,362 s each on 4 vCPUs (AMD EPYC).", "r²SCAN relaxation of the glass in our DFT code, 6 runs (106 atoms): 447 to 1,446 s each on 16 vCPUs (Intel Xeon).", "levels of the glass in our DFT code, once with HSE06 and twice with dielectric-dependent PBE0, 6 runs (106 atoms): 379 to 686 s each on 16 vCPUs (Intel Xeon).", "melt and quench of the insulator on the channel with PET-MAD, 10 runs (291 atoms): 920 to 1,784 s each on 16 vCPUs (AMD EPYC, Intel Xeon).", "r²SCAN relaxation of the stack in our DFT code, 10 runs (381 atoms): 364 to 1,590 s each on 16 vCPUs (Intel Xeon)."]}